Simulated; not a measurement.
{"material": "amorphous SiO₂/largely crystalline HfO₂ with an oxide layer of 75% Be and 25% Sc", "family": "dipole layers between amorphous silica and largely crystalline hafnia", "design": {"dopant": "Sc", "codopant": "Be", "share": 75}, "added_cations_1e14_per_cm2": {"Be": 5.44, "Sc": 1.81}, "method": "Learned potentials made this structure. NEP89 quenched the two films, and PET-MAD relaxed them, and then, with every mass set to 25 u, melted the middle of the stack at 5000 K, held it at 3200 K for 4.5 ps, cooled it to 1400 K in 9 ps and then to 100 K, and relaxed it. r²SCAN at 500 eV (PAW, Γ point, dipole correction) then relaxed it for up to 12 steps, towards 0.12 eV/Å. Atoms tagged 0 stayed where the potentials put them, and those tagged 2 moved as one body. The undoped stacks' and crystalline oxides' values were calculated beforehand in the DFT code, with the same PAW files. A threshold shift is the vacuum step of a blank, which is the same stack with a layer of HfO₂, less this stack's.", "check_against_measurements": "This method missed its check: for six elements, differences between mean shifts were 0.32 V off, where 0.25 was allowed and predicting no change gives 0.44. That supports a large change's direction, and not its size. The other quantities are unchecked. No measured shift was compared for Be. Measured with Sc alone, in other stacks: −0.05 V for a whole film of its oxide, with fixed charge taken out (Adachi et al., ECS Transactions 11(4), 157, 2007).", "limits": "There is no silicon channel, gate metal or fixed charge, and the layer was put at the interface by hand. The potentials have no explicit long-range electrostatics. PET-MAD's energies favour large dipoles more than r²SCAN's do, so it probably exaggerates differences between layers. The slab's free faces can set its gap. The melt's height is fixed by an assumed volume for each oxide, which the added thickness mostly repeats.", "note": "This is one small glass. Its step scatters from glass to glass by 0.6 to 1.2 V, depending on the layer, so only the mean of many is a prediction. A state's shares are as the DFT code divides it among the atoms, and another division would give other shares.", "zero_of_the_shifts": "The blank only adds HfO₂ to HfO₂, which should shift nothing, yet its vacuum step lies 0.26 ± 0.05 V from that of the stack with no layer, for an unknown cause. So the zero of these shifts is unsure by about that much, and those from the blank were mostly more negative than the measured ones.", "threshold_shift_of_all_cells_V": {"mean": 0.051, "standard_error": 0.065, "cells": 128, "mean_from_the_stack_with_no_layer": 0.316}, "r2SCAN": {"vacuum_step_hafnia_less_silica_eV": -1.212, "slab_gap_eV": 4.4, "highest_filled_state_shares": {"O": 0.94, "Si": 0.0, "Hf": 0.03, "Be": 0.03, "Sc": 0.0}, "lowest_empty_state_shares": {"O": 0.38, "Si": 0.0, "Hf": 0.53, "Be": 0.0, "Sc": 0.1}, "threshold_shift_V": 0.236, "largest_force_left_eV_per_angstrom": 5.023, "dopants": {"Be": {"effective_coordination_number": 3.39, "oxygen_bond_angstrom": 1.591, "share_of_its_oxygens_on_Si": 0.2, "share_of_its_oxygens_on_Hf": 0.73}, "Sc": {"effective_coordination_number": 4.58, "oxygen_bond_angstrom": 2.064, "share_of_its_oxygens_on_Si": 0.2, "share_of_its_oxygens_on_Hf": 0.7}}, "Si_O_Si_bridges": 46, "oxygens_on_one_Si": 4, "O_O_bonds": 0}, "structure_from_the_learned_potentials": {"cell_angstrom": [10.5, 10.5, 28.0], "elements": "O O O O O O Si O Si Si Si O O O O O Si Si Si O O O O O O Si Si Si O O O Si O O O O Si O O O O Si O O O O Si Si O O Si Si O O Si O O O O O Si Si Si Si O O O Si O O O Si O O Hf O O Hf O Hf O O O Hf O Hf O O O O Hf O Hf Hf Hf Hf O O O O O O Hf O O O Hf O Hf O O O O Hf O O Hf Hf O O O Hf O O Hf O Hf O O O Hf Hf O O O Hf Hf O O O O Hf O O O Be Sc O Be O O O Be Sc O Be O Be O Be O", "tags": "10111001101101000101001001100010000101111001000010001111001111100101010121112212222122111221211121121122211112112222121221122112211122122111222111111111111111111", "positions_angstrom": [[7.725, 2.458, 10.038], [5.072, 6.774, 6.532], [5.915, 4.412, 9.467], [7.625, 4.897, 11.356], [0.428, 8.381, 11.992], [7.881, 7.636, 6.195], [1.552, 8.604, 6.538], [6.346, 8.936, 10.976], [4.387, 4.959, 9.676], [4.148, 9.952, 6.37], [8.854, 1.116, 12.986], [4.347, 6.124, 10.838], [2.979, 3.093, 6.439], [3.398, 2.032, 12.545], [3.766, 5.393, 8.262], [9.77, 1.144, 8.627], [4.413, 2.364, 6.671], [6.427, 9.858, 12.328], [8.202, 1.289, 9.031], [3.557, 3.719, 10.379], [1.189, 4.68, 8.021], [5.832, 3.13, 6.363], [2.184, 10.264, 12.238], [2.469, 7.542, 7.402], [9.342, 5.638, 5.474], [0.841, 6.882, 11.602], [3.576, 0.497, 11.946], [9.357, 4.074, 5.921], [6.7, 7.83, 8.387], [0.802, 9.751, 7.401], [1.093, 6.557, 10.004], [0.252, 5.694, 8.882], [4.373, 0.968, 5.823], [9.897, 6.681, 7.882], [2.63, 5.498, 5.939], [8.324, 7.388, 10.34], [3.447, 0.871, 8.824], [9.117, 2.688, 13.026], [0.741, 9.926, 10.01], [5.731, 3.104, 11.722], [9.978, 6.051, 12.01], [7.42, 2.819, 6.643], [1.883, 1.278, 8.641], [3.714, 4.521, 12.857], [0.444, 3.66, 5.833], [4.423, 2.023, 8.259], [1.805, 4.212, 6.564], [0.62, 0.262, 8.64], [7.468, 0.602, 12.203], [3.784, 10.035, 7.963], [9.432, 7.019, 6.342], [6.34, 7.835, 6.809], [4.877, 10.334, 12.613], [9.56, 5.0, 9.721], [7.343, 8.602, 9.725], [2.226, 6.592, 12.399], [8.34, 2.939, 5.235], [7.462, 1.465, 7.576], [4.806, 6.775, 13.43], [3.831, 0.621, 10.363], [4.12, 3.316, 11.861], [8.804, 5.893, 10.86], [3.772, 6.1, 12.381], [3.541, 6.37, 6.987], [8.438, 3.956, 7.319], [7.888, 10.141, 9.383], [2.795, 9.296, 5.665], [6.81, 3.683, 10.632], [5.598, 9.187, 6.245], [10.09, 0.402, 12.168], [0.24, 7.899, 5.798], [0.711, 9.912, 11.624], [7.728, 2.996, 20.747], [3.452, 3.078, 16.948], [2.159, 6.349, 18.599], [8.999, 10.234, 16.971], [7.728, 9.998, 20.748], [3.89, 1.243, 21.244], [8.709, 0.482, 14.457], [1.224, 6.492, 22.339], [7.772, 1.245, 22.704], [10.256, 6.494, 20.946], [10.256, 2.994, 20.948], [7.755, 2.869, 18.57], [2.519, 4.742, 22.716], [1.225, 2.992, 22.34], [3.77, 8.256, 19.151], [1.235, 10.17, 16.91], [9.011, 1.256, 19.08], [7.772, 4.744, 22.703], [6.479, 2.991, 22.334], [3.594, 4.7, 19.073], [9.142, 4.743, 21.232], [2.177, 3.086, 18.675], [4.758, 4.756, 17.202], [7.9, 9.98, 18.612], [0.078, 1.242, 22.76], [8.521, 4.714, 19.102], [2.389, 9.06, 15.09], [5.332, 1.241, 22.765], [6.007, 3.287, 17.745], [3.665, 1.321, 19.071], [1.225, 9.991, 22.34], [0.078, 4.743, 22.762], [2.478, 6.496, 20.758], [6.54, 0.903, 18.224], [10.232, 4.654, 16.338], [8.701, 6.084, 16.8], [2.199, 2.668, 15.189], [10.254, 9.992, 20.949], [5.016, 8.638, 15.463], [1.14, 1.274, 18.756], [5.003, 9.992, 20.952], [6.479, 6.491, 22.333], [2.519, 1.246, 22.717], [5.332, 8.241, 22.765], [4.94, 8.025, 17.422], [9.142, 1.243, 21.232], [8.97, 4.846, 14.74], [2.477, 2.997, 20.757], [7.729, 6.496, 20.747], [7.866, 6.58, 18.536], [9.846, 8.252, 15.152], [2.52, 8.244, 22.714], [3.891, 8.242, 21.243], [0.712, 3.915, 14.541], [0.959, 8.17, 16.178], [5.332, 4.742, 22.765], [7.771, 8.244, 22.702], [1.054, 3.029, 16.864], [2.404, 9.981, 18.631], [10.347, 1.255, 17.158], [0.078, 8.241, 22.762], [5.003, 2.992, 20.952], [3.568, 6.522, 17.109], [6.479, 9.991, 22.334], [9.142, 8.242, 21.232], [1.036, 6.191, 16.592], [6.886, 8.524, 17.644], [8.922, 8.212, 19.161], [5.003, 6.491, 20.951], [3.89, 4.742, 21.244], [2.477, 9.998, 20.758], [1.005, 4.727, 18.765], [3.982, 9.915, 17.289], [3.828, 9.69, 15.525], [8.25, 9.313, 15.227], [1.329, 8.184, 18.312], [8.064, 5.95, 15.335], [9.048, 2.936, 17.023], [0.888, 1.229, 15.12], [5.968, 6.207, 18.035], [5.843, 7.901, 14.305], [4.774, 1.418, 17.424], [6.836, 8.953, 13.617], [9.728, 3.816, 13.83], [6.782, 6.673, 14.906], [1.931, 0.078, 15.442], [5.024, 4.689, 15.299], [5.564, 5.799, 14.474], [3.411, 0.884, 15.391]]}, "structure_after_r2SCAN": {"cell_angstrom": [10.5, 10.5, 28.0], "elements": "O O O O O O Si O Si Si Si O O O O O Si Si Si O O O O O O Si Si Si O O O Si O O O O Si O O O O Si O O O O Si Si O O Si Si O O Si O O O O O Si Si Si Si O O O Si O O O Si O O Hf O O Hf O Hf O O O Hf O Hf O O O O Hf O Hf Hf Hf Hf O O O O O O Hf O O O Hf O Hf O O O O Hf O O Hf Hf O O O Hf O O Hf O Hf O O O Hf Hf O O O Hf Hf O O O O Hf O O O Be Sc O Be O O O Be Sc O Be O Be O Be O", "tags": "10111001101101000101001001100010000101111001000010001111001111100101010121112212222122111221211121121122211112112222121221122112211122122111222111111111111111111", "positions_angstrom": [[7.719, 2.444, 10.046], [5.072, 6.774, 6.532], [5.9, 4.365, 9.464], [7.612, 4.879, 11.35], [0.414, 8.342, 11.992], [7.881, 7.636, 6.195], [1.552, 8.604, 6.538], [6.144, 8.844, 10.814], [4.358, 4.876, 9.664], [4.148, 9.952, 6.37], [8.534, 0.803, 12.89], [4.268, 6.022, 10.827], [2.979, 3.093, 6.439], [3.416, 1.929, 12.588], [3.766, 5.393, 8.262], [9.77, 1.144, 8.627], [4.413, 2.364, 6.671], [6.108, 9.668, 12.213], [8.202, 1.289, 9.031], [3.549, 3.602, 10.346], [1.189, 4.68, 8.021], [5.832, 3.13, 6.363], [1.884, 10.449, 12.223], [2.469, 7.542, 7.402], [9.342, 5.638, 5.474], [0.831, 6.842, 11.602], [3.381, 0.425, 11.922], [9.357, 4.074, 5.921], [6.7, 7.83, 8.387], [0.802, 9.751, 7.401], [1.098, 6.538, 10.004], [0.252, 5.694, 8.882], [4.373, 0.968, 5.823], [9.897, 6.681, 7.882], [2.63, 5.498, 5.939], [8.294, 7.402, 10.369], [3.447, 0.871, 8.824], [8.74, 2.366, 13.041], [0.714, 9.842, 9.949], [5.704, 3.088, 11.73], [9.961, 6.028, 11.987], [7.42, 2.819, 6.643], [1.883, 1.278, 8.641], [3.564, 4.394, 12.814], [0.444, 3.66, 5.833], [4.423, 2.023, 8.259], [1.805, 4.212, 6.564], [0.62, 0.262, 8.64], [7.082, 0.452, 12.152], [3.784, 10.035, 7.963], [9.432, 7.019, 6.342], [6.34, 7.835, 6.809], [4.543, 10.016, 12.546], [9.54, 5.008, 9.7], [7.312, 8.598, 9.708], [2.206, 6.546, 12.412], [8.34, 2.939, 5.235], [7.462, 1.465, 7.576], [4.874, 6.471, 13.372], [3.752, 0.595, 10.369], [4.086, 3.221, 11.854], [8.78, 5.89, 10.848], [3.716, 5.95, 12.373], [3.541, 6.37, 6.987], [8.438, 3.956, 7.319], [7.87, 10.137, 9.398], [2.795, 9.296, 5.665], [6.792, 3.657, 10.647], [5.598, 9.187, 6.245], [9.714, 0.225, 11.89], [0.24, 7.899, 5.798], [0.514, 9.871, 11.546], [7.358, 2.299, 20.535], [3.152, 2.478, 16.594], [1.886, 5.641, 18.362], [8.592, 9.533, 16.715], [7.358, 9.3, 20.536], [3.52, 0.545, 21.032], [8.531, -0.125, 14.208], [0.854, 5.794, 22.128], [7.402, 0.547, 22.493], [9.886, 5.796, 20.734], [9.885, 2.296, 20.736], [7.392, 2.198, 18.345], [2.149, 4.045, 22.504], [0.855, 2.294, 22.128], [3.39, 7.505, 18.944], [0.782, 9.446, 16.734], [8.668, 0.582, 18.846], [7.402, 4.047, 22.491], [6.109, 2.294, 22.122], [3.255, 4.003, 18.851], [8.772, 4.045, 21.02], [1.884, 2.406, 18.439], [4.521, 4.101, 16.858], [7.556, 9.3, 18.418], [-0.292, 0.545, 22.548], [8.152, 4.01, 18.902], [1.972, 8.336, 14.969], [4.962, 0.544, 22.554], [5.641, 2.565, 17.509], [3.314, 0.683, 18.842], [0.855, 9.294, 22.128], [-0.292, 4.046, 22.55], [2.108, 5.798, 20.546], [6.18, 0.206, 18.016], [9.953, 4.019, 16.268], [8.631, 5.559, 16.796], [1.803, 1.952, 14.983], [9.884, 9.294, 20.737], [4.733, 8.169, 15.348], [0.796, 0.583, 18.55], [4.633, 9.295, 20.741], [6.108, 5.794, 22.121], [2.149, 0.548, 22.505], [4.961, 7.544, 22.553], [4.572, 7.345, 17.26], [8.772, 0.545, 21.02], [8.957, 4.625, 14.597], [2.107, 2.299, 20.545], [7.359, 5.799, 20.535], [7.521, 5.923, 18.369], [9.288, 7.221, 15.057], [2.15, 7.547, 22.502], [3.521, 7.544, 21.031], [0.473, 3.261, 14.382], [0.521, 7.437, 16.035], [4.962, 4.045, 22.553], [7.401, 7.546, 22.49], [0.725, 2.292, 16.694], [1.976, 9.298, 18.436], [9.96, 0.587, 16.965], [-0.293, 7.544, 22.55], [4.633, 2.295, 20.741], [3.291, 5.816, 16.846], [6.109, 9.294, 22.122], [8.772, 7.545, 21.02], [0.86, 5.514, 16.363], [6.45, 7.816, 17.686], [8.608, 7.562, 18.968], [4.633, 5.794, 20.739], [3.52, 4.044, 21.032], [2.107, 9.301, 20.546], [0.657, 4.044, 18.479], [3.534, 9.22, 17.14], [3.419, 9.046, 15.413], [7.924, 8.709, 14.952], [0.975, 7.461, 18.109], [8.452, 6.072, 15.15], [8.694, 2.287, 16.799], [0.488, 0.512, 14.939], [5.642, 5.5, 17.815], [5.633, 7.625, 14.182], [4.442, 0.742, 17.209], [6.51, 8.709, 13.438], [9.515, 3.465, 13.73], [6.908, 6.608, 14.805], [1.505, -0.634, 15.292], [5.288, 4.375, 15.124], [5.838, 5.539, 14.39], [3.0, 0.146, 15.219]]}, "run_times": ["melt and quench of 2 cells with the learned potential PET-MAD, 64 runs (161 atoms): 1,920 to 4,810 s each on 4 vCPUs (AMD EPYC, Intel Xeon).", "r²SCAN relaxation, 128 runs (161 atoms): 111 to 1,269 s each on 16 vCPUs (AMD EPYC, Intel Xeon).", "HSE06 single point, 4 runs (161 atoms): 605 to 812 s each on 16 vCPUs (AMD EPYC, Intel Xeon)."]}